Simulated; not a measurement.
{"formula": "PrH2", "space_group": "Fm-3m", "property": "relaxed structure and ground state", "method": {"name": "r²SCANh", "program": "our DFT code", "in_general": "The crystal is relaxed with density functional theory in our DFT code, a plane-wave PAW code, using r²SCANh, a hybrid of r²SCAN with a tenth of exact exchange, with spin. DFT starts from a learned potential's guess (PET-MAD or PET-OMat) where that lies near the starting structure, and from the starting structure too where the guess goes far. A few collinear magnetic orders are tried wherever a moment survives, and the relaxation keeps the starting symmetry unless such an order lowers it. All this is at 0 K, for perfectly ordered crystals, without zero-point energy, spin–orbit coupling, a Hubbard U or long-range dispersion forces. Here r²SCAN relaxes each crystal first and searches its magnetic orders. r²SCANh then relaxes it again on a coarser k-mesh, and its energy is corrected to the usual mesh by the change that r²SCAN shows between the two. That leaves an error of about 2 meV per atom in an insulator, and up to 20 in a metal. Where both functionals give a crystal no moments and a gap of over 0.15 eV, and r²SCAN shows that the coarser mesh displaces its structure, that is corrected in the same way.", "caveats": ["Holding 4f in the core can leave false steps in formation energy against La and Lu, which keep it in the valence. We haven't measured them in r²SCANh. A frozen 4f shell overstates the lanthanides' contraction. In our r²SCAN tests against measured cells, insulators' volumes were typically 2% too large with Pr or Nd and 1 to 2% too small with Dy to Tm, against 0.5% too large with Y, La or Lu.", "Our PAW files hold the 4f electrons of Pr in the core, as those of a trivalent ion, so its 4f moments and levels are left out unless a method treats that shell by name."]}, "notes": ["Pr is calculated as trivalent, with its 4f electrons held in the core, so their moment and levels are left out. Its PAW file is pslibrary's, regenerated by Quantum ESPRESSO 7.5's atomic code with an added f projector that was set by agreement with VASP.", "Holding 4f in the core can leave false steps in formation energy against La and Lu, which keep it in the valence. We haven't measured them in r²SCANh. A frozen 4f shell overstates the lanthanides' contraction. In our r²SCAN tests against measured cells, insulators' volumes were typically 2% too large with Pr or Nd and 1 to 2% too small with Dy to Tm, against 0.5% too large with Y, La or Lu.", "r²SCANh began from r²SCAN's result, and ran on a coarser k-mesh. Its energy is corrected to the usual mesh by the change that r²SCAN shows between the two, which in a metal leaves it uncertain by 5 to 20 meV per atom."], "structure": {"cell": {"a": 5.559}, "sites": [["Pr", "4a", 0, 0, 0], ["H", "8c", 0.25, 0.25, 0.25]], "relaxed_in": "r²SCANh", "starting_structure": "a measured one, of the deuterated compound, from the Crystallography Open Database", "before_relaxation": {"space_group": "Fm-3m", "cell": {"a": 5.491}, "sites": [["Pr", "4a", 0, 0, 0], ["H", "8c", 0.25, 0.25, 0.25]]}}, "values": {"volume_Å3_per_atom": 14.32, "density_g_per_cm3": 5.53, "formation_energy_eV_per_atom": -0.751, "band_gap_eV": 0.0, "magnetic_order_without_4f_moments": "none"}, "measured": ["Measured at an unlisted temperature: a = 5.491 Å (Arons and Cable, Solid State Communications 55, 835, 1985; COD 1537670). That crystal had deuterium in place of hydrogen. The relaxed volume is 3.8% larger."], "notes_on_the_results": {"notes": ["Relaxed PrH₂: space group Fm-3m, 3 atoms in the primitive cell, 14.32 Å³ per atom, 5.53 g/cm³", "Neighbours: Pr has 8 H at 2.41 Å and 12 Pr at 3.93 Å [PrH₈ cube]. H has 4 Pr at 2.41 Å.", "Formation energy: −0.751 eV per atom, from double hcp Pr (space group P6_3/mmc) and H₂ molecules.", "Magnetism: no moments. Pr's 4f moment is left out, since its 4f electrons are held in the core. No lower state with moments came from a search in r²SCAN.", "r²SCAN had relaxed the crystal to 14.32 Å³ per atom.", "Band gap (r²SCANh): none, so it is a metal."]}, "run_times": {"this_calculation": ["Our DFT code, r²SCAN single point, 6 runs (3 atoms): from 4 s (9×9×9 k-mesh, light settings) to 8 s (9×9×9 k-mesh, spin-polarised, light settings) on 4 vCPUs, summing to 34 s.", "Our DFT code, r²SCAN relaxation, 2 runs (3 atoms): 6 s (1,024 k-points, 5 steps) and 17 s (17×17×17 k-mesh, 4 steps) on 4 vCPUs (Intel Xeon).", "Our DFT code, r²SCANh relaxation (3 atoms, 8×8×8 k-mesh, 2 steps): 46 s on 16 vCPUs (Intel Xeon).", "Together these used 16 vCPU-minutes."]}}